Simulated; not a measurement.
{"formula": "CoTi2S4", "space_group": "C2/m", "property": "altermagnetism and spin splitting", "method": {"name": "r²SCAN", "program": "dft", "known_error": "Its classing of a given order agreed with a second analysis for all 137 antiferromagnets in our tests, so it is as sure as the calculated order and structure."}, "notes": ["The remaining notes are on the crystal's structure and ground state.", "Without a U, r²SCAN can turn an insulating sulfide or selenide with moments into a metal, as r²SCAN did GaV₄S₈ in our tests, though most such metals had no gap in HSE06 either.", "r²SCAN can give a metal moments that are too large, or that the real one lacks, and can choose the wrong order."], "values": {"is_altermagnet": false, "largest_spin_moment_within_a_sphere_μB": 1.76}, "structure": {"cell": {"a": 12.761, "b": 3.414, "c": 5.905, "beta": 117.48}, "sites": [["Co", "2a", 0, 0, 0], ["Ti", "4i", 0.254, 0, 0.2432], ["S", "4i", 0.1194, 0, 0.7906], ["S", "4i", 0.375, 0, 0.7107]], "relaxed_in": "r²SCAN", "starting_structure": "a calculated one from the Materials Project"}, "ground_state": {"method": "r²SCAN", "program": "dft", "energy_above_hull_meV_per_atom": 0, "magnetic_order": "antiferromagnetic"}, "notes_on_the_results": {"notes": ["In the calculated order, spins are opposed in all of the Co–Co pairs at 3.41 Å. The real crystal's pattern can be another.", "It isn't an altermagnet, since a translation takes one spin's atoms to the other's, which makes the two spins' bands the same at every k-point. None of the orders that were searched is one."]}}